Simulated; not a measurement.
{"formula": "SrNi4Bi12", "space_group": "Im-3", "property": "optical response and colour of a metal", "method": {"name": "r²SCAN+rVV10", "program": "dft", "known_error": "In our tests on 21 metals, its reflectance near 633 nm missed the measured one by 4 percentage points in the median, but by 19 to 28 in copper, TiN and AuAl₂, and in an earlier test by 38 in VN."}, "notes": ["The spectrum is that of independent particles, without local fields or spin–orbit coupling. The free electrons' damping isn't calculated, but taken as 0.1 eV. The transitions between bands are smeared by 0.1 eV, and their lifetimes, which would smooth peaks and dips, are left out.", "A reflectance is a flat surface's at normal incidence, and the colour is that of its mirror reflection in daylight. They and ε are means over polarisations. The film is free-standing and has that mean ε, and the sunlight is AM1.5G. The sphere is far smaller than the wavelength, and a value for a range is a mean over photon energy. The dip is the lowest clear local minimum from 390 to 750 nm, and its place is only rough.", "The lowest plasmon is taken as the first energy at which ε₁ rises through zero with an ε₂ under 2, or under 5 if that zero is sharp. The strongest peak of energy loss can lie far higher. Over 8 eV ε₁ often grazes zero, so the plasmon can be many eV wide, and another zero could have counted. Its energy hasn't been tested against measurement."], "structure": {"cell": {"a": 9.632}, "sites": [["Sr", "2a", 0, 0, 0], ["Ni", "8c", 0.25, 0.25, 0.25], ["Bi", "24g", 0, 0.1644, 0.3333]], "relaxed_in": "r²SCAN+rVV10", "starting_structure": "a calculated one from the Alexandria database"}, "values": {"unscreened_plasma_energy_of_free_electrons_eV": 3.67, "lowest_plasmon_eV": 14.74, "interband_onset_eV": null, "reflectance_percent": {"450 nm": 60, "550 nm": 61, "633 nm": 64, "650 nm": 64}, "permittivity_at_633_nm": {"ε1": -8.2, "ε2": 24}, "dip_in_reflectance": {"wavelength_nm": 500, "reflectance_percent": 59}, "interband_ε2": {"0.5 eV": 100, "0.75 eV": 55, "1 eV": 47, "1.25 eV": 48, "1.5 eV": 36, "2 eV": 24, "3 eV": 19, "5 eV": 4.9}, "plasmonic_quality_−ε1/ε2_at_633_nm": 0.33, "colour_CIELAB": {"L*": 83, "a*": 2, "b*": 1, "C*": 3}, "sunlight_absorbed_by_an_opaque_piece_percent": 33, "daylight_through_a_10_nm_film_percent": 19, "absorption_of_a_small_sphere_in_water_um2_per_um3": {"400 to 700 nm": 12, "700 to 1350 nm": 3.6}, "mean_interband_ε2_from_800_to_2500_nm": 51}, "ground_state": {"method": "r²SCAN+rVV10", "program": "dft", "energy_above_hull_meV_per_atom": 10, "magnetic_order": "none"}, "notes_on_the_results": {"notes": ["With the transitions between bands, the lowest plasmon lies at 14.74 eV, where the mean ε₁ rises through zero and ε₂, with the free electrons' part, is 0.58.", "The mean ε₂ of the transitions between bands is already over 1 at 0.3 eV, the lowest energy that is looked at, so no onset is given. A clear window, in which it stays under 1 just above the plasmon, is looked for only where the plasmon lies under 5 eV.", "The absorption of a small sphere of it in water has no strong, clear peak between 0.5 and 5 eV, but rises to 101 μm² per μm³ by 5 eV. The sphere's plasmon needs ε₁ near −3.5 and a small ε₂."]}, "run_times": {"this_property": ["r²SCAN+rVV10 single point with independent-particle optics (17 atoms, 6×6×6 k-mesh, 148 empty bands, k·p interpolation between the k-points): 60 min on 4 vCPUs (Intel Xeon Platinum 8488C)."]}}